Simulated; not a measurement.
{"formula": "Na2Mn2O3", "space_group": "P4_32_12", "property": "altermagnetism and spin splitting", "method": {"name": "r²SCAN+U (U = 1.7 eV on Mn)", "program": "dft", "known_error": "Its classing of a given order agreed with a second analysis for all 137 antiferromagnets in our tests, and r²SCAN overstated the largest splitting by 40% in the one metal that we set against photoemission (Yang et al., arXiv:2405.12575)."}, "notes": ["These values belong to the calculated collinear order, which may well not be the real one, and another order would have others.", "The remaining notes are on the crystal's structure and ground state.", "In our tests on oxides of divalent Mn or Ni, the gap in r²SCAN with a U was mostly too narrow, by up to 1.8 eV.", "r²SCAN+U can choose the wrong magnetic order, or give one to a crystal that really has none."], "caution": "The crystal's structure or ground state is in some doubt; see the notes after the results.", "structure": {"cell": {"a": 6.384, "c": 9.256}, "sites": [["Na", "8b", 0.0208, 0.2373, 0.3637], ["Mn", "8b", 0.0402, 0.2582, 0.8862], ["O", "4a", 0.688, 0.688, 0], ["O", "8b", 0.0047, 0.2557, 0.1077]], "relaxed_in": "r²SCAN+U (U = 1.7 eV on Mn)", "starting_structure": "a measured one from the Crystallography Open Database"}, "values": {"is_altermagnet": true, "largest_spin_moment_within_a_sphere_μB": 3.89, "wave_type": "d", "mean_splitting_in_the_top_1_eV_of_filled_states_eV": 0.059, "mean_splitting_in_the_bottom_1_eV_of_empty_states_eV": 0.046, "largest_splitting_in_those_filled_states_eV": 0.203, "is_clearly_below_other_sorts_of_order": null, "best_other_order_less_best_altermagnet_meV_per_magnetic_atom": 13}, "ground_state": {"method": "r²SCAN+U", "program": "dft", "energy_above_hull_meV_per_atom": 0, "magnetic_order": "antiferromagnetic"}, "notes_on_the_results": {"notes": ["In the calculated order, spins are opposed in all of the Mn–Mn pairs at 2.88 Å and in all at 3.20 Å. The real crystal's pattern can be another.", "It is an altermagnet, of d-wave type. No translation or inversion takes one spin's atoms to the other's, but a fourfold screw rotation does. So the two spins' bands are split, with a sign that changes across two surfaces through Γ. Of the orders that were searched, the best that isn't an altermagnet lies 13 meV per Mn higher. That compares the best order of each sort on the structure and k-points of the search's rougher runs, and so leaves out what each gains by relaxing. An order that alternates from cell to cell is no altermagnet. For each of the 5 distinct ways to double the cell, the one that is most like this order was also run, with no atom moved from this order's own relaxed structure. The lowest of those, which alternates across the (111) planes, lies 18 meV per Mn higher. The energy that is given for the best other order counts the lowest of the doubled cells too.", "The splittings leave out spin–orbit coupling, and are between each band and the same band of the other spin at its k-point. A mean splitting is over a mesh of 251 k-points that is skewed to keep off the planes where symmetry allows no splitting. The largest splitting found in the top 1 eV of the filled states is 0.20 eV, between −0.76 and −0.56 eV from the valence top, at a point near k = (0.42, 0, 0). Bands are paired in order of energy, which understates a splitting where they cross. Here k is in the reciprocal axes of the conventional cell.", "The remaining notes are on the crystal's structure and ground state.", "Learned potentials relaxed some other structures of this formula and put them higher, and DFT didn't calculate them, so one may still be lower.", "The lowest calculated mixture of competing phases rests on the fitted energy of Mn, with which that metal's compounds are usually off by 0.1 eV for each of its atoms, and seldom by over 0.3. Alloys and other metal-rich compounds of Mn are left out in r²SCAN+U, and one of them might lower the mixture."]}, "run_times": {"this_property": ["r²SCAN+U single point with band energies (28 atoms, 96 k-points, bands at 125 k-points, spin-polarised): 77 s on 16 vCPUs (AMD EPYC).", "r²SCAN+U single point, 6 runs (spin-polarised): from 21 s (28 atoms, 64 k-points) to 41 s (56 atoms, 32 k-points) on 16 vCPUs (AMD EPYC), summing to 3.4 min.", "Together these used 74 vCPU-minutes."]}}